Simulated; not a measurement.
{"formula": "Zr2GeAsTe2", "space_group": "P-4m2", "property": "relaxed structure and formation energy", "method": {"name": "r²SCAN+rVV10", "program": "dft", "known_error": "On layered crystals in our tests, it missed measured formation enthalpies by 0.08 eV per atom and volumes by 1.9% on average. Its competing phases and elements may have used one too. Put on one zero, their energies agreed within 0.13 meV per atom in nine of ten, but about one magnetic run in fifty ended in another state."}, "notes": ["A learned potential took the relaxation's first steps, and DFT finished it. No distortion of lower symmetry was looked for, except any that an order of spins or orbitals brings, so the crystal may be unstable against one.", "The values with spin–orbit coupling rest on a further run, with no atom moved. All the others leave it out.", "The hull is built from a list of measured and predicted phases of these elements, in the same method. Most of those were relaxed by a learned potential and then loosely by DFT, which in a few left the potential's cell as it was.", "In our tests the cohesive energies of 22 transition metals missed by 0.4 eV per atom on average, and a compound carries its elements' errors in proportion.", "The states at the Fermi level are averaged over about 0.1 eV.", "Our list of phases has no other structure of this formula, so none was compared."], "structure": {"cell": {"a": 3.783, "c": 9.93}, "sites": [["Zr", "2g", 0, 0.5, 0.2102], ["Ge", "1a", 0, 0, 0], ["As", "1b", 0.5, 0.5, 0], ["Te", "2g", 0, 0.5, 0.6549]], "relaxed_in": "r²SCAN+rVV10", "before_relaxation": {"source": "a calculated one, made by putting other elements into a structure from the Materials Project or the Crystallography Open Database and relaxing it with the learned potential PET-OMat", "space_group": "P-4m2", "cell": {"a": 3.808, "c": 10.181}, "sites": [["Zr", "2g", 0, 0.5, 0.2077], ["Ge", "1a", 0, 0, 0], ["As", "1b", 0.5, 0.5, 0], ["Te", "2g", 0, 0.5, 0.6627]]}}, "values": {"formation_energy_eV_per_atom": -0.978, "energy_above_hull_meV_per_atom": 16, "cohesive_energy_eV_per_atom": 4.99, "band_gap_eV": 0.0, "states_at_fermi_level_per_eV_per_atom": 0.25, "unenhanced_sommerfeld_coefficient_mJ_per_K2_per_mol_of_atoms": 0.59, "density_g_per_cm3": 6.84, "volume_Å3_per_atom": 23.68, "magnetic_order": "none", "formation_energy_with_spin_orbit_eV_per_atom": -0.974, "band_gap_with_spin_orbit_eV": 0.0, "states_at_fermi_level_with_spin_orbit_per_eV_per_atom": 0.25, "dimensions_of_bonding": 2, "is_polar": false, "nearest_neighbours_Å": {"Ge–As": 2.67, "Zr–Ge": 2.82, "Zr–Te": 2.99}, "neighbours": {"Zr": "2 Ge at 2.82 Å, 2 As at 2.82 Å, 4 Te at 2.99 Å and 4 Zr at 3.78 Å [ZrAs₂Te₄ trigonal prism]", "Ge": "4 As at 2.67 Å and 4 Zr at 2.82 Å", "As": "4 Ge at 2.67 Å and 4 Zr at 2.82 Å", "Te": "4 Zr at 2.99 Å"}, "shortest_distances_of_other_pairs_Å": {"Ge–Ge": 3.78}, "lowest_mixture_of_other_formulas": [{"formula": "Zr2AsTe2", "space_group": "R-3m", "share_of_atoms": 0.833, "formation_energy_eV_per_atom": -1.193, "structure_is_by_analogy": true}, {"formula": "Ge", "share_of_atoms": 0.167}], "energy_above_that_mixture_meV_per_atom": 16}, "notes_on_the_results": {"notes": ["Through its 2 As and 4 Te, Zr shares faces with 2 Zr, edges with 2 Zr and 2 Ge, and corners with 8 Zr (Zr–As/Te–Zr 123 to 127°) and 4 Ge. Through its 4 As, Ge shares edges with 4 Zr and 4 Ge, and corners with 8 Zr and 4 Ge (Ge–As–Ge 180°).", "The strongest bonds, judged by their lengths, form layers, and the shortest contact between those is Te–Te at 4.08 Å.", "The formation energy is relative to ω-Zr (lower in r²SCAN+rVV10 than its usual form), diamond Ge, grey As and trigonal Te.", "No lower state came from starting with parallel spins."]}, "run_times": {"relaxation_and_ground_state": ["The learned potential PET-MAD, first guess at the structure, which DFT may not use (6 atoms): 19 s on 4 vCPUs (Intel Xeon).", "r²SCAN+rVV10 single point, 4 runs (6 atoms): from 15 s (256 k-points, light settings) to 28 s (256 k-points, spin-polarised, light settings) on 4 vCPUs, summing to 85 s.", "r²SCAN+rVV10 relaxation (6 atoms, 256 k-points, 7 steps): 25 s on 4 vCPUs (AMD EPYC).", "r²SCAN+rVV10 relaxation (6 atoms, 600 k-points, 7 steps): 24 s on 16 vCPUs (AMD EPYC).", "r²SCAN+rVV10 single point with band energies (6 atoms, 324 k-points, bands at 160 k-points): 10 s on 16 vCPUs (AMD EPYC).", "r²SCAN+rVV10 single point with density of states (6 atoms, 128 k-points, 1,024-point k-mesh for the density of states): 18 s on 4 vCPUs (AMD EPYC).", "r²SCAN+rVV10+SOC single point with density of states (6 atoms, 128 k-points, 1,024-point k-mesh for the density of states): 20 s on 16 vCPUs (AMD EPYC).", "Together these used 24 vCPU-minutes."]}}